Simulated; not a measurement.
{"series": "Core levels after adsorption of the compounds SiX4 on bare Si(100), with buckled dimers (p(2×2))", "what_changes": "the ligands", "about": "These values are gathered from the members' own records, and the series may have further members that aren't given here. A pair of members is compared in the methods that have both. The methods disagree on it if two put it in opposite orders, each by more than any stated margin, and it's otherwise too close to tell if one is within that margin. Signs are counted likewise. A percentage is null where the mean size is within the margin. Agreement between methods doesn't show that they're right.", "quantities": [{"quantity": "Si 2p3/2 binding energy from the clean face's vacuum level, in eV", "methods_and_checks": ["Plane-wave PAW DFT in VASP 6.6.1, as the difference of total energies with and without a core hole, corrected on a surface for the hole's periodic images. Each functional takes the same structure, which r²SCAN+rVV10 in our DFT code relaxed, mostly from a learned potential's proposal. Each element's binding energies are tied to one measured line, so the functionals' agreement on their size shows little, and it's their changes between members that test them. The runs have a frozen core, and on our test molecules r²SCAN's 2p shifts of Al, Si, P and S were on average 6 to 7% larger than all-electron PySCF's, by up to 0.6 eV, and some metals' were off by as large a share or more. A small shift whose initial- and final-state parts nearly cancel can be off by a larger one. A member with unlike atoms of an element gives the sort that its note names. Unless the quantity names an element, that atom can be of another element from one member to the next, as the one that binds comes first. Outside metals each face has its own zero, its vacuum level, so a change of binding energy between faces includes that of their potentials, and spectra wouldn't show it as it stands. Members can differ in their site and coverage, and their own records have the known errors."], "members": [{"member": "SiI4", "note": "2p3/2 of Si in SiI4, bonded to 4 I; its own record has a doubt; its sort is unchecked against measurements. Its energy was slow to settle, probably as electrons drifted into a level that the hole pulls down, so every functional's value may include some or all of that transfer.", "r²SCAN": 106.92, "HSE06": 107.17, "PBEsol": 106.74}, {"member": "Si(OEt)4", "note": "2p3/2 of Si in Si(OEt)4, bonded to 4 O; its sort is unchecked against measurements", "r²SCAN": 108.4, "HSE06": 108.43, "PBEsol": 108.13}], "agreement": {"margin": 0.1, "all methods": {"on_each_member's_sign": {"agree": 2, "disagree": 0}, "on_each_pair's_order": {"agree": 1, "disagree": 0}}, "HSE06 against r²SCAN": {"on_each_member's_sign": {"agree": 2, "disagree": 0}, "on_each_pair's_order": {"agree": 1, "disagree": 0}, "mean_difference": 0.14, "mean_absolute_difference_as_percent_of_the_mean_size": 0.1, "mean_absolute_difference_in_changes_between_members_as_percent_of_their_mean_size": 14.9}, "PBEsol against r²SCAN": {"on_each_member's_sign": {"agree": 2, "disagree": 0}, "on_each_pair's_order": {"agree": 1, "disagree": 0}, "mean_difference": -0.225, "mean_absolute_difference_as_percent_of_the_mean_size": 0.2, "mean_absolute_difference_in_changes_between_members_as_percent_of_their_mean_size": 6.1}}}, {"quantity": "shift of the named atom's line from the free molecule's, in eV", "methods_and_checks": ["Plane-wave PAW DFT in VASP 6.6.1, as the difference of total energies with and without a core hole, corrected on a surface for the hole's periodic images. Each functional takes the same structure, which r²SCAN+rVV10 in our DFT code relaxed, mostly from a learned potential's proposal. Each element's binding energies are tied to one measured line, so the functionals' agreement on their size shows little, and it's their changes between members that test them. The runs have a frozen core, and on our test molecules r²SCAN's 2p shifts of Al, Si, P and S were on average 6 to 7% larger than all-electron PySCF's, by up to 0.6 eV, and some metals' were off by as large a share or more. A small shift whose initial- and final-state parts nearly cancel can be off by a larger one. A member with unlike atoms of an element gives the sort that its note names. Unless the quantity names an element, that atom can be of another element from one member to the next, as the one that binds comes first. Outside metals each face has its own zero, its vacuum level, so a change of binding energy between faces includes that of their potentials, and spectra wouldn't show it as it stands. Members can differ in their site and coverage, and their own records have the known errors."], "members": [{"member": "SiI4", "note": "2p3/2 of Si in SiI4, bonded to 4 I; counted from free SiI4's Si bonded to 4 I; its own record has a doubt; its sort is unchecked against measurements. Its energy was slow to settle, probably as electrons drifted into a level that the hole pulls down, so every functional's value may include some or all of that transfer.", "r²SCAN": -1.88, "HSE06": -1.73, "PBEsol": -1.97}, {"member": "Si(OEt)4", "note": "2p3/2 of Si in Si(OEt)4, bonded to 4 O; counted from free Si(OEt)4's Si bonded to 4 O; its sort is unchecked against measurements", "r²SCAN": 0.9, "HSE06": 0.88, "PBEsol": 0.78}], "agreement": {"margin": 0.1, "all methods": {"on_each_member's_sign": {"agree": 2, "disagree": 0}, "on_each_pair's_order": {"agree": 1, "disagree": 0}}, "HSE06 against r²SCAN": {"on_each_member's_sign": {"agree": 2, "disagree": 0}, "on_each_pair's_order": {"agree": 1, "disagree": 0}, "mean_difference": 0.065, "mean_absolute_difference_as_percent_of_the_mean_size": 6.1, "mean_absolute_difference_in_changes_between_members_as_percent_of_their_mean_size": 6.1}, "PBEsol against r²SCAN": {"on_each_member's_sign": {"agree": 2, "disagree": 0}, "on_each_pair's_order": {"agree": 1, "disagree": 0}, "mean_difference": -0.105, "mean_absolute_difference_as_percent_of_the_mean_size": 7.6, "mean_absolute_difference_in_changes_between_members_as_percent_of_their_mean_size": 1.1}}}, {"quantity": "shift from the substrate's own line, of a surface atom that the species has changed, in eV", "methods_and_checks": ["Plane-wave PAW DFT in VASP 6.6.1, as the difference of total energies with and without a core hole, corrected on a surface for the hole's periodic images. Each functional takes the same structure, which r²SCAN+rVV10 in our DFT code relaxed, mostly from a learned potential's proposal. Each element's binding energies are tied to one measured line, so the functionals' agreement on their size shows little, and it's their changes between members that test them. The runs have a frozen core, and on our test molecules r²SCAN's 2p shifts of Al, Si, P and S were on average 6 to 7% larger than all-electron PySCF's, by up to 0.6 eV, and some metals' were off by as large a share or more. A small shift whose initial- and final-state parts nearly cancel can be off by a larger one. A member with unlike atoms of an element gives the sort that its note names. Unless the quantity names an element, that atom can be of another element from one member to the next, as the one that binds comes first. Outside metals each face has its own zero, its vacuum level, so a change of binding energy between faces includes that of their potentials, and spectra wouldn't show it as it stands. Members can differ in their site and coverage, and their own records have the known errors."], "members": [{"member": "SiI4", "note": "2p3/2 of surface Si bonded to 3 Si, and to I of the species; its sort is unchecked against measurements", "r²SCAN": 0.59, "HSE06": 0.71, "PBEsol": 0.52}, {"member": "Si(OEt)4", "note": "2p3/2 of surface Si bonded to 3 Si, and to O of the species; its sort is unchecked against measurements", "r²SCAN": 1.05, "HSE06": 1.08, "PBEsol": 0.96}], "agreement": {"margin": 0.1, "all methods": {"on_each_member's_sign": {"agree": 2, "disagree": 0}, "on_each_pair's_order": {"agree": 1, "disagree": 0}}, "HSE06 against r²SCAN": {"on_each_member's_sign": {"agree": 2, "disagree": 0}, "on_each_pair's_order": {"agree": 1, "disagree": 0}, "mean_difference": 0.075, "mean_absolute_difference_as_percent_of_the_mean_size": 9.1, "mean_absolute_difference_in_changes_between_members_as_percent_of_their_mean_size": 19.6}, "PBEsol against r²SCAN": {"on_each_member's_sign": {"agree": 2, "disagree": 0}, "on_each_pair's_order": {"agree": 1, "disagree": 0}, "mean_difference": -0.08, "mean_absolute_difference_as_percent_of_the_mean_size": 9.8, "mean_absolute_difference_in_changes_between_members_as_percent_of_their_mean_size": 4.3}}}]}